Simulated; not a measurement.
{"property": "adsorption energy", "adsorbate": "BuSH", "adsorbate_name": "butanethiol", "adsorbate_formula": "C4H10S", "surface": "bare CoSi₂(111), ending in a Si–Co–Si trilayer", "series": ["Adsorption of H2S and the thiols, RSH, on bare CoSi₂(111), ending in a Si–Co–Si trilayer, changing the group R", "Adsorption of BuSH on bare silicides and aluminides, changing the compound"], "definition": "The energy of the slab with one adsorbate, less those of the relaxed clean slab and the free adsorbate, so that a negative one means binding. It has no zero-point, thermal or spin–orbit term.", "method": "Plane-wave PAW DFT, with a dipole correction and Gaussian smearing of 0.2 eV, extrapolated to none. r²SCAN+rVV10 relaxed the slabs at a cutoff of 570 eV with a shifted 3×3 mesh. rev-vdW-DF2 and vdW-DF2 each relaxed the lowest structure and its references again, with no search of its own (so a looser form may be lower in it) and with the slab scaled to its own lattice, at 510 eV (570 for vdW-DF2). The free adsorbate is in a box, at Γ with 0.01 eV of smearing, relaxed from a conformer that the learned potential OrbMol chose. The DFT code's cutoffs are the middle of a smooth edge, and its single points have its search for lower electronic states. The slab's runs have no spin.", "slab": "The slab was cut from the bulk crystal, with 3 Si–Co–Si trilayers. The lowest is held at the bulk's places. Its cell has 54 Si and 27 Co, and one adsorbate on one side, which is 0.91 per nm².", "search": "The learned potential PET-MAD with D3 and another learned potential proposed poses from 240 starts and 48 further moves. DFT took a few steps in 10 trials, and went on to relax 5. The search was for the whole molecule, and didn't look for its reactions, whose products may lie much lower. Starts were put in contact, so a barrier may lie between the gas and a structure here.", "known_errors": "This sort of face wasn't checked against measurements. On others r²SCAN+rVV10 mostly bound small adsorbates too strongly, with mean errors of 23% for atoms, radicals and CO on bare metals, 31% for other molecules there and 41% on bare conducting compounds. Against the RPA on its own structures, on Cu, Ru, Mo and TiN, r²SCAN+rVV10 bound molecules more strongly by 0.42 eV on average (44%, in 38 cases), and atoms and radicals by 0.45 eV (12%, in 17). rev-vdW-DF2 did so by 21% and 13%. In 70 random cases, two searches that were at least as thorough as this one differed by over 0.05 eV in five (by up to 1.2 eV, or about 50%), and in a sixth only one of them found a minimum with the molecule whole. So a lower structure is missed in a few per cent or more. In 25 cases, 1.3 to 2 times the area moved the energy by 0.02 eV on average (1%), and 0.19 at most. On ten metallic faces two more held layers moved CO's and O's energies by 0.06 eV on average (2%), and by 0.13 at most.", "adsorption_energy_eV": {"r²SCAN+rVV10": -1.29, "rev-vdW-DF2": -1.11, "vdW-DF2": -0.49}, "agreement": "The 3 functionals agree on the sign. They span 0.80 eV, or 62% of r²SCAN+rVV10's value.", "log10_of_the_desorption_rate_per_s": {"about": "Only an estimate, which takes the binding energy for the barrier. Its prefactor of 1e16 per second is assumed, and could be off by two or three powers of ten. Each 0.1 eV of error in the energy is about another, and r²SCAN+rVV10 mostly binds too strongly, so the true rate is probably higher, and may lie outside the range. A reaction may come first.", "150 °C": {"r²SCAN+rVV10": 1, "range_over_the_functionals": [1, 10]}, "300 °C": {"r²SCAN+rVV10": 5, "range_over_the_functionals": [5, 12]}}, "in_r²SCAN+rVV10": {"geometry": {"about": "A bond here is a distance within 0.4 Å of the sum of two covalent radii, or 0.3 Å with H.", "binding": "Its S is bonded to 1 Co of the surface.", "bonds_to_the_surface": {"adsorbate S (which had bonds to 1 C and 1 H) to surface Co": {"ang": [2.25], "bond_index_ICOBI": [0.34]}}, "height_of_its_lowest_S_over_the_outermost_Si_ang": 1.94, "its_most_changed_bonds_free_and_adsorbed_ang": {"S–C": [[1.82, 1.853]], "S–H": [[1.343, 1.357]]}, "angles_free_and_adsorbed_deg": {"at its bonded S": [[96.6], [95.8]]}, "largest_move_in_the_slab_but_for_H_ang": {"Co": 0.34}, "shortest_distance_to_its_periodic_images_ang": 6.21}, "parts_of_the_energy_eV": {"straining_the_slab": 0.37, "straining_the_adsorbate": 0.09, "between_its_periodic_images_without_the_slab": 0.0, "joining_the_two_in_those_shapes": -1.75}, "rVV10's_term_within_the_whole_eV": -0.43, "bader_charges_e": {"net_on_the_adsorbate's_atoms": 0.09, "at_its_closest_bonds_before_and_after": {"adsorbate S (which had bonds to 1 C and 1 H)": [0.0, -0.01], "surface Co": [-1.02, -0.6]}}, "dipole_of_the_free_adsorbate_debye": 1.87, "work_function_clean_and_covered_eV": [5.33, 4.37], "d_band_centre_of_the_clean_site_from_the_fermi_level_eV": {"Co": -1.28}, "other_relaxed_structures": [{"binding": "Its S is bonded to 1 Si of the surface.", "closest_bonds": ["adsorbate S (which had bonds to 1 C and 1 H) to surface Si, 2.31 Å"], "energy_from_the_same_zero_eV": -1.16}], "structure": {"about": "In Å, from the slab's nearest atom, with z along the outward normal.", "cell_ang": [[11.259, 0.0, 0.0], [-5.629, 9.75, 0.0], [0.0, 0.0, 29.0]], "adsorbate": ["C 3.30 -3.41 4.53", "C 1.86 -3.16 4.09", "C 1.65 -1.72 3.63", "C 0.25 -1.51 3.09", "S 0.02 0.12 2.24", "H 3.99 -3.21 3.71", "H 3.58 -2.76 5.36", "H 3.44 -4.44 4.85", "H 1.17 -3.39 4.91", "H 1.61 -3.83 3.26", "H 1.85 -1.02 4.45", "H 2.38 -1.50 2.84", "H -0.51 -1.54 3.88", "H 0.00 -2.27 2.35", "H 1.24 0.62 2.56"], "nearest_atoms_of_the_slab": ["Co 0.00 0.00 0.00", "Si 1.97 -1.12 0.24", "Si -0.01 2.30 0.29", "Si -0.01 -4.36 0.29", "Si -1.99 -1.13 0.30", "Co -1.88 -3.25 -0.34", "Co 1.86 -3.25 -0.35", "Si -0.01 -2.14 -1.09", "Si 3.75 -4.32 0.32", "Si 3.76 2.18 0.31", "Si 1.85 1.08 -1.10", "Co 3.75 0.01 -0.35"]}}, "as_the_other_functionals_relaxed_it": {"rev-vdW-DF2": {"lattice_longer_by_percent": 0.8, "bond_from_its_S_to_Co_ang": 2.27}, "vdW-DF2": {"lattice_longer_by_percent": 3.1, "bond_from_its_S_to_Co_ang": 2.41}}, "orbital_levels_from_the_vacuum_eV": {"about": "An empty level within 1.2 eV of the vacuum is left out.", "r²SCAN+rVV10": {"free_adsorbate": {"highest_filled": -5.72}}}, "runs_below": "They are those on the slab with its adsorbate, and any that ran out of memory. The references' had like inputs, and are left out with their warnings. The first steps were stopped after six on purpose, which the DFT code can call a failure.", "run_times": ["relaxations with a learned potential, and not DFT (96 atoms): 30 s on one shared H100.", "search for poses with the learned potential PET-MAD-S 1.6.0 and D3 (96 atoms): 1,694 s on 16 vCPUs (AMD EPYC).", "r²SCAN+rVV10 first steps from several poses in the DFT code, 3 runs (96 atoms): 682 to 2,720 s each on 8 vCPUs (AMD EPYC, Intel Xeon).", "r²SCAN+rVV10 relaxation, 5 runs (96 atoms): 132 to 1,853 s each on 8 vCPUs (AMD EPYC, Intel Xeon).", "r²SCAN+rVV10 single point, 4 runs (96 atoms): 323 to 764 s each on 8 vCPUs (AMD EPYC).", "rev-vdW-DF2 relaxation (96 atoms): 1,609 s on 8 vCPUs (Intel Xeon).", "rev-vdW-DF2 single point (96 atoms): 106 s on 8 vCPUs (AMD EPYC).", "vdW-DF2 relaxation (96 atoms): 2,389 s on 8 vCPUs (Intel Xeon).", "vdW-DF2 single point (96 atoms): 117 s on 8 vCPUs (AMD EPYC)."]}